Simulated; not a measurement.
{"formula": "HgS", "space_group": "P3_221", "property": "effective masses", "method": {"name": "r²SCAN+rVV10 without spin–orbit coupling or phonons, as the bare bands' conductivity masses, averaged over each edge's carriers at 300 K", "program": "The DFT code and BoltzTraP2 26.3.1", "known_error": "In our tests against HSE06 with spin–orbit coupling, r²SCAN's mean masses were 8% off for the electrons of 12 semiconductors and 13% off for the holes of nine, which were mostly too light."}, "notes": ["A carrier's mass is the harmonic mean over directions.", "The distance to the next band is the least at one k-point, among the states within 0.1 eV of the edge.", "Coordinates of k are in the reciprocal axes of the conventional cell.", "The remaining notes are on the crystal's structure and ground state.", "The gap in r²SCAN+rVV10 is typically 20 to 30% too narrow, by our tests."], "values": {"electron_mass_mₑ": 0.53, "electron_masses_by_direction_mₑ": {"in the ab plane": 0.69, "along c": 0.36}, "electron_density_of_states_mass_mₑ": 0.59, "effective_density_of_conduction_states_at_300_K_per_cm3": 1.1e+19, "conduction_bottom_at": "Γ", "distance_to_the_next_conduction_band_eV": 1.89, "hole_mass_mₑ": 1.7, "hole_masses_by_direction_mₑ": {"in the ab plane": 1.4, "along c": 3.0}, "hole_density_of_states_mass_mₑ": 4.5, "effective_density_of_valence_states_at_300_K_per_cm3": 2.4e+20, "valence_top_at": "near k = (0.09, 0, 0.37)", "distance_to_the_next_valence_band_eV": 0.0}, "measured": ["Measured on HgS (zinc blende, F-43m): electron mass 0.05 m_e.", "Measured on HgS (β, F-43m): electron mass 0.028 m_e.", "Measured on HgS (sphalerite, F-43m): electron mass 0.045 m_e."], "structure": {"cell": {"a": 4.161, "c": 9.533}, "sites": [["Hg", "3a", 0.277, 0, "2/3"], ["S", "3b", 0.5075, 0, "1/6"]], "relaxed_in": "r²SCAN+rVV10", "starting_structure": "a measured one from the Crystallography Open Database"}, "ground_state": {"method": "r²SCAN+rVV10", "program": "dft", "energy_above_hull_meV_per_atom": 0, "magnetic_order": "none"}, "run_times": {"this_property": ["r²SCAN+rVV10 single point with band energies, 4 runs (6 atoms, 72 k-points): from 8 s (bands at 1 k-point) to 31 s (bands at 160 k-points) on 4 vCPUs (Intel Xeon), summing to 62 s.", "r²SCAN+rVV10 single point with band energies, 3 runs (6 atoms, 72 k-points): from 13 s (bands at 247 k-points) to 21 s (bands at 320 k-points) on 16 vCPUs, summing to 47 s.", "BoltzTraP2, band interpolation and Boltzmann transport (6 atoms, 4 bands, 447 irreducible k-points): 35 s on 4 vCPUs (AMD EPYC).", "Together these used 19 vCPU-minutes."]}}